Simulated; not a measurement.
{"formula": "ErPO4", "space_group": "I4_1/amd", "property": "the optical frequencies, with the atoms that move in each", "method": {"name": "lattice dynamics at Γ, starting from the crystal as relaxed in PBEsol", "program": "our DFT code", "run_in": "PBEsol", "as_run": ["Our DFT code calculated the vibrations at Γ by perturbation theory in PBEsol, for the relaxed crystal."], "in_general": "The harmonic frequencies at the zone centre of the primitive cell are calculated in the ground state's own method and magnetic order, for a metal or an insulator. They leave out the longitudinal shift, anharmonicity and the rest of the zone, so they can't show that a crystal is stable. Against 15 or more crystals' measurements, r²SCAN's and HSE06's highest frequency was typically 2 or 3% off, more if soft. Our DFT code gives the force constants, or VASP the forces on displaced atoms, from which our own scripts take them. The scripts impose the crystal's symmetry and the acoustic sum rule, and find the modes.", "caveats": ["Our PAW files hold the 4f electrons of Er in the core, as those of a trivalent ion, so its 4f moments and levels are left out unless a method treats that shell by name."]}, "notes": ["Our DFT code calculated the vibrations at Γ by perturbation theory in PBEsol, for the relaxed crystal."], "structure": {"origin_choice": 2, "cell": {"a": 6.83, "c": 5.954}, "sites": [["Er", "4a", 0, 0.75, 0.125], ["P", "4b", 0, 0.25, 0.375], ["O", "16h", 0, 0.0734, 0.2121]], "relaxed_in": "PBEsol", "starting_structure": "a measured one from the Crystallography Open Database"}, "values": {"lowest_optical_vibration_at_Γ_in_cm⁻¹": 113, "highest_vibration_at_Γ_without_the_longitudinal_shift_in_cm⁻¹": 1045}, "notes_on_the_results": {"notes": ["Optical vibrations at Γ in cm⁻¹, each with the element that has the largest share of its kinetic energy: 113 (100% O), 130 (×2, 76% Er), 141 (94% Er), 183 (×2, 75% O), 200 (×2, 50% O), 227 (100% O), 267 (55% O), 297 (×2, 73% O), 307 (66% O), 310 (100% O), 334 (×2, 95% O), 397 (100% O), 470 (100% O), 491 (×2, 71% O), 542 (100% O), 551 (×2, 78% O), 609 (65% O), 631 (70% O), 963 (100% O), 971 (×2, 59% O), 977 (100% O), 1002 (×2, 60% O), 1043 (55% O), 1045 (61% O). In a polar crystal these are the transverse frequencies.", "Each element's frequency in cm⁻¹, if one of its atoms moved in every primitive cell, all in step, with the other atoms held, as a root mean square over sites and directions: Er 153, P 718 and O 584. The root mean square of all the frequencies at Γ, with the three acoustic ones as zero, is 563 cm⁻¹."]}, "run_times": {"this_calculation": ["Our DFT code, PBEsol DFPT Γ-point phonons with their ground state (12 atoms, 4×4×4 k-mesh): 68 s on 4 vCPUs (Intel Xeon)."]}}